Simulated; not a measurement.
{"formula": "Na2O2", "space_group": "P-62m", "property": "a structure, formation energy and energy above competing phases from up to four learned potentials", "method": {"name": "a look by learned potentials, starting from the crystal as relaxed in r²SCAN", "program": "UPET 0.3.1; MACE 0.3.16; ASE 3.30", "run_in": "the learned potential PET-MAD", "as_run": ["Learned potentials relaxed the crystal again, with its symmetry kept, so the structure and all values here come from their relaxations and not from DFT's. They give no moments and no gap. This is PET-MAD's structure."], "in_general": "Up to four learned potentials, and not DFT, relax the crystal, its elements and its likeliest competing phases: PET-MAD 1.6 and PET-OMATPES, which learned r²SCAN, and PET-OMat and MACE-MPA-0, which learned PBE. The first that suits it gives the values. None has dispersion or tells magnetic orders apart. For nine in ten dense, nonmagnetic crystals, volume was within 1% of r²SCAN's, and energy above competing phases within 25 meV per atom. ASE relaxes each structure, and our own scripts compare their energies. A gas is taken as a solid, with a fixed correction to r²SCAN's gas in the potentials that learned that functional."}, "notes": ["potential | learned from | space group | volume (Å³ per atom) | formation energy (eV per atom) | height above the lowest mixture (meV per atom) | height above the formula's lowest other listed structure (meV per atom)", "Fixed settings of the potentials' relaxations of a crystal and its competing phases, unless a run says otherwise: BFGS moves the atoms and the cell together, in steps of up to 0.15 Å, until the forces are under 0.003 eV/Å or ten energies in a row lie within 0.04 meV per atom. It stops after 300 steps, or fewer in a cell of over 20 atoms, and has then settled only if its energy moved by under 2 meV per atom in the last fifth of those steps.", "Its formula, as written here, counts as 2 formula units."], "values": {"volume_in_a_learned_potential_at_its_own_relaxed_structure_in_Å³_per_atom": 12.1, "formation_energy_in_a_learned_potential_at_its_own_relaxed_structures_in_eV_per_atom": -1.211, "energy_above_competing_phases_in_a_learned_potential_at_its_own_relaxed_structures_in_meV_per_atom": -108}, "structure": {"cell": {"a": 6.156, "c": 4.435}, "sites": [["Na", "3f", 0.2999, 0, 0], ["Na", "3g", 0.6343, 0, 0.5], ["O", "2e", 0, 0, 0.3289], ["O", "4h", "1/3", "2/3", 0.1732]], "relaxed_in": "r²SCAN", "starting_structure": "a measured one from the Crystallography Open Database"}, "notes_on_the_results": {"notes": ["Learned potentials relaxed the crystal again, with its symmetry kept, so the structure and all values here come from their relaxations and not from DFT's. They give no moments and no gap. This is PET-MAD's structure.", "Relaxed Na₂O₂ (its formula unit is taken as NaO): space group P-62m, 12 atoms in the primitive cell, 12.10 Å³ per atom, 2.67 g/cm³", "{\"group\": \"P-62m\", \"cell\": {\"a\": 6.153, \"c\": 4.429}, \"sites\": [[\"Na\", \"3f\", 0.301, 0, 0], [\"Na\", \"3g\", 0.6356, 0, 0.5], [\"O\", \"2e\", 0, 0, 0.3281], [\"O\", \"4h\", \"1/3\", \"2/3\", 0.1734]]}", "Neighbours: Na1 has 6 O (4 at 2.29 and 2 at 2.35 Å). Na2 has 6 O (2 at 2.37 and 4 at 2.44 Å). O1 has 1 O at 1.52 Å and 6 Na (3 at 2.35 and 3 at 2.37 Å). O2 has 1 O at 1.54 Å and 6 Na (3 at 2.29 and 3 at 2.44 Å). The shortest Na–Na distance is 3.02 Å.", "PET-MAD | r²SCAN | P-62m | 12.10 | −1.211 | −108 | −8", "PET-OMATPES | r²SCAN | P-62m | 12.03 | −1.215 | −84 | −9", "PET-OMat | PBE | P-62m | 12.83 | −1.076 | −55 | −6", "MACE-MPA-0 | PBE | P-62m | 13.29 | −1.034 | −56 | −9", "Each potential's energies are on its own scale. It relaxed the elements too, and the listed phases that were likeliest to compete: 4 compounds of other formulas and 3 other structures of this formula. In PET-MAD the energy above these competing phases is −108 meV per atom, which is the height above the mixture.", "In each potential, the lowest mixture is 62% Na₄(O₂)₃ (structure by analogy, space group I-43d) and 38% Na₂O (from the Materials Project, space group Fm-3m), by atoms. In PET-MAD, PET-OMATPES and MACE-MPA-0, the formula's lowest other listed structure is Na₂O₂ (structure by analogy, space group Immm). In PET-OMat, it is Na₂O₂ (structure by analogy, space group Cmce).", "Relaxing the crystal took 11 steps in PET-MAD, 14 steps in PET-OMATPES (from PET-MAD's result), 11 steps in PET-OMat and 12 steps in MACE-MPA-0."]}, "run_times": {"this_calculation": ["The learned potentials MACE-MPA-0, PET-MAD, PET-OMat and PET-OMATPES, relaxation in each, 12 runs: from 16 s (1 atom) to 48 s (8 atoms) on 4 vCPUs, summing to 5.7 min."]}}